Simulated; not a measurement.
{"series": "Ions by the loss of NH2 from ZrCl₃₋ₙ(NH2)ₙ, in the gas", "what_changes": "the number of Cl ligands that NH2 replaces, n", "about": "These values are gathered from the members' own records, and the series may have further members that aren't given here. A pair of members is compared in the methods that have both. The methods disagree on it if two put it in opposite orders, each by more than any stated margin, and it's otherwise too close to tell if one is within that margin. Signs are counted likewise. A percentage is null where the mean size is within the margin. Agreement between methods doesn't show that they're right.", "quantities": [{"quantity": "the threshold at 0 K of dissociative attachment, with the electron on what is lost, in eV", "methods_and_checks": ["A threshold is the least energy that an electron has to bring for the parts at rest, with no barrier or resonance calculated, and a negative one means that the step gives out energy. Single points in PySCF, in a triple-zeta basis with diffuse functions (quadruple zeta for CCSD(T)), on ωB97X-D3(BJ) structures, with a shared spin–orbit shift and, unless the value is vertical, zero-point energy. A member may never have been made. Each ion has the lowest form that any start reached. Other isomers weren't searched for, and may lie lower. Thresholds of attachment aren't checked against measurements."], "members": [{"member": "e⁻ + ZrCl2(NH2) → ZrCl2 + NH2⁻", "ωB97M-V": 3.89, "PBE0-D3(BJ)": 3.91, "r²SCAN-D4": 3.89, "B2GP-PLYP-D3(BJ)": 3.91, "CCSD(T)": 3.88}, {"member": "e⁻ + ZrCl(NH2)2 → ZrCl(NH2) + NH2⁻", "note": "The singlet of ZrCl(NH2) lies too close to its triplet to be sure of its spin.", "ωB97M-V": 3.92, "PBE0-D3(BJ)": 3.92, "r²SCAN-D4": 3.88, "B2GP-PLYP-D3(BJ)": 3.94, "CCSD(T)": 3.91}, {"member": "e⁻ + Zr(NH2)3 → Zr(NH2)2 + NH2⁻", "note": "The methods disagree on the spin of Zr(NH2)2: the triplet is lower in PBE0-D3(BJ) and r²SCAN-D4, by up to 0.05 eV. The relaxed Zr(NH2)2 is taken as the singlet in every method. In ωB97M-V, Zr(NH2)2 is a mixture of spins (⟨S²⟩ is 0.58, against 0.00 for a pure singlet), and no energy is corrected for that.", "ωB97M-V": 3.81, "PBE0-D3(BJ)": 3.9, "r²SCAN-D4": 3.87, "B2GP-PLYP-D3(BJ)": 3.91, "CCSD(T)": 3.8}], "agreement": {"margin": 0.05, "all methods": {"on_each_member's_sign": {"agree": 3, "disagree": 0}, "on_each_pair's_order": {"agree": 0, "disagree": 0, "too_close_to_tell": 3}}, "PBE0-D3(BJ) against ωB97M-V": {"on_each_member's_sign": {"agree": 3, "disagree": 0}, "on_each_pair's_order": {"agree": 0, "disagree": 0, "too_close_to_tell": 3}, "mean_difference": 0.0367, "mean_absolute_difference_as_percent_of_the_mean_size": 0.9, "mean_absolute_difference_in_changes_between_members_as_percent_of_their_mean_size": 81.8}, "r²SCAN-D4 against ωB97M-V": {"on_each_member's_sign": {"agree": 3, "disagree": 0}, "on_each_pair's_order": {"agree": 0, "disagree": 0, "too_close_to_tell": 3}, "mean_difference": 0.00667, "mean_absolute_difference_as_percent_of_the_mean_size": 0.9, "mean_absolute_difference_in_changes_between_members_as_percent_of_their_mean_size": 90.9}, "B2GP-PLYP-D3(BJ) against ωB97M-V": {"on_each_member's_sign": {"agree": 3, "disagree": 0}, "on_each_pair's_order": {"agree": 0, "disagree": 0, "too_close_to_tell": 3}, "mean_difference": 0.0467, "mean_absolute_difference_as_percent_of_the_mean_size": 1.2, "mean_absolute_difference_in_changes_between_members_as_percent_of_their_mean_size": 72.7}, "CCSD(T) against ωB97M-V": {"on_each_member's_sign": {"agree": 3, "disagree": 0}, "on_each_pair's_order": {"agree": 2, "disagree": 0, "too_close_to_tell": 1}, "mean_difference": -0.01, "mean_absolute_difference_as_percent_of_the_mean_size": 0.3, "mean_absolute_difference_in_changes_between_members_as_percent_of_their_mean_size": 0.0}}}, {"quantity": "the threshold at 0 K of dissociative ionisation, in eV", "methods_and_checks": ["A threshold is the least energy that an electron has to bring for the parts at rest, with no barrier or resonance calculated, and a negative one means that the step gives out energy. Single points in PySCF, in a triple-zeta basis with diffuse functions (quadruple zeta for CCSD(T)), on ωB97X-D3(BJ) structures, with a shared spin–orbit shift and, unless the value is vertical, zero-point energy. A member may never have been made. Each ion has the lowest form that any start reached. Other isomers weren't searched for, and may lie lower. The check that follows covers only the members that are marked as within it. On 16 measured thresholds of dissociative ionisation (of halomethanes, three hydrides and three carbonyls), ωB97M-V is off by a mean of 0.25 eV (2.1%), which passes the limit of 3% that was set beforehand, as do its trends."], "members": [{"member": "e⁻ + ZrCl2(NH2) → ZrCl2⁺ + NH2 + 2 e⁻", "ωB97M-V": 11.76, "PBE0-D3(BJ)": 11.67, "r²SCAN-D4": 11.62, "B2GP-PLYP-D3(BJ)": 11.79, "CCSD(T)": 11.86}, {"member": "e⁻ + ZrCl(NH2)2 → ZrCl(NH2)⁺ + NH2 + 2 e⁻", "ωB97M-V": 11.09, "PBE0-D3(BJ)": 11.0, "r²SCAN-D4": 10.94, "B2GP-PLYP-D3(BJ)": 11.13, "CCSD(T)": 11.2}, {"member": "e⁻ + Zr(NH2)3 → Zr(NH2)2⁺ + NH2 + 2 e⁻", "ωB97M-V": 10.46, "PBE0-D3(BJ)": 10.37, "r²SCAN-D4": 10.32, "B2GP-PLYP-D3(BJ)": 10.47, "CCSD(T)": 10.57}], "agreement": {"margin": 0.05, "all methods": {"on_each_member's_sign": {"agree": 3, "disagree": 0}, "on_each_pair's_order": {"agree": 3, "disagree": 0}}, "PBE0-D3(BJ) against ωB97M-V": {"on_each_member's_sign": {"agree": 3, "disagree": 0}, "on_each_pair's_order": {"agree": 3, "disagree": 0}, "mean_difference": -0.09, "mean_absolute_difference_as_percent_of_the_mean_size": 0.8, "mean_absolute_difference_in_changes_between_members_as_percent_of_their_mean_size": 0.0}, "r²SCAN-D4 against ωB97M-V": {"on_each_member's_sign": {"agree": 3, "disagree": 0}, "on_each_pair's_order": {"agree": 3, "disagree": 0}, "mean_difference": -0.143, "mean_absolute_difference_as_percent_of_the_mean_size": 1.3, "mean_absolute_difference_in_changes_between_members_as_percent_of_their_mean_size": 0.8}, "B2GP-PLYP-D3(BJ) against ωB97M-V": {"on_each_member's_sign": {"agree": 3, "disagree": 0}, "on_each_pair's_order": {"agree": 3, "disagree": 0}, "mean_difference": 0.0267, "mean_absolute_difference_as_percent_of_the_mean_size": 0.2, "mean_absolute_difference_in_changes_between_members_as_percent_of_their_mean_size": 2.3}, "CCSD(T) against ωB97M-V": {"on_each_member's_sign": {"agree": 3, "disagree": 0}, "on_each_pair's_order": {"agree": 3, "disagree": 0}, "mean_difference": 0.107, "mean_absolute_difference_as_percent_of_the_mean_size": 1.0, "mean_absolute_difference_in_changes_between_members_as_percent_of_their_mean_size": 0.8}}}, {"quantity": "the threshold at 0 K of dissociative attachment, with the electron on what remains, in eV", "methods_and_checks": ["A threshold is the least energy that an electron has to bring for the parts at rest, with no barrier or resonance calculated, and a negative one means that the step gives out energy. Single points in PySCF, in a triple-zeta basis with diffuse functions (quadruple zeta for CCSD(T)), on ωB97X-D3(BJ) structures, with a shared spin–orbit shift and, unless the value is vertical, zero-point energy. A member may never have been made. Each ion has the lowest form that any start reached. Other isomers weren't searched for, and may lie lower. Thresholds of attachment aren't checked against measurements."], "members": [{"member": "e⁻ + ZrCl2(NH2) → ZrCl2⁻ + NH2", "ωB97M-V": 3.0, "PBE0-D3(BJ)": 3.18, "r²SCAN-D4": 3.09, "B2GP-PLYP-D3(BJ)": 3.09, "CCSD(T)": 3.02}, {"member": "e⁻ + ZrCl(NH2)2 → ZrCl(NH2)⁻ + NH2", "ωB97M-V": 3.56, "PBE0-D3(BJ)": 3.65, "r²SCAN-D4": 3.7, "B2GP-PLYP-D3(BJ)": 3.62, "CCSD(T)": 3.5}, {"member": "e⁻ + Zr(NH2)3 → Zr(NH2)2⁻ + NH2", "note": "In the reference determinant of B2GP-PLYP-D3(BJ), Zr(NH2)2⁻ is a mixture of spins (⟨S²⟩ is 0.95, against 0.75 for a pure doublet), which makes B2GP-PLYP-D3(BJ) less sure.", "ωB97M-V": 4.0, "PBE0-D3(BJ)": 3.99, "r²SCAN-D4": 4.0, "B2GP-PLYP-D3(BJ)": 4.05, "CCSD(T)": 3.9}], "agreement": {"margin": 0.05, "all methods": {"on_each_member's_sign": {"agree": 3, "disagree": 0}, "on_each_pair's_order": {"agree": 3, "disagree": 0}}, "PBE0-D3(BJ) against ωB97M-V": {"on_each_member's_sign": {"agree": 3, "disagree": 0}, "on_each_pair's_order": {"agree": 3, "disagree": 0}, "mean_difference": 0.0867, "mean_absolute_difference_as_percent_of_the_mean_size": 2.7, "mean_absolute_difference_in_changes_between_members_as_percent_of_their_mean_size": 19.0}, "r²SCAN-D4 against ωB97M-V": {"on_each_member's_sign": {"agree": 3, "disagree": 0}, "on_each_pair's_order": {"agree": 3, "disagree": 0}, "mean_difference": 0.0767, "mean_absolute_difference_as_percent_of_the_mean_size": 2.2, "mean_absolute_difference_in_changes_between_members_as_percent_of_their_mean_size": 14.0}, "B2GP-PLYP-D3(BJ) against ωB97M-V": {"on_each_member's_sign": {"agree": 3, "disagree": 0}, "on_each_pair's_order": {"agree": 3, "disagree": 0}, "mean_difference": 0.0667, "mean_absolute_difference_as_percent_of_the_mean_size": 1.9, "mean_absolute_difference_in_changes_between_members_as_percent_of_their_mean_size": 4.0}, "CCSD(T) against ωB97M-V": {"on_each_member's_sign": {"agree": 3, "disagree": 0}, "on_each_pair's_order": {"agree": 3, "disagree": 0}, "mean_difference": -0.0467, "mean_absolute_difference_as_percent_of_the_mean_size": 1.7, "mean_absolute_difference_in_changes_between_members_as_percent_of_their_mean_size": 12.0}}}]}